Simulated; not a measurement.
{"formula": "CsInNbCl6", "space_group": "C2/c", "property": "magnetic ground state among collinear orders", "method": {"name": "r²SCAN+rVV10", "program": "dft", "known_error": "On insulators without a U in our tests, it told rightly whether a magnet has a net moment or is an antiferromagnet in 124 of 135, missed measured ordered moments by 0.4 μB on average, and gave an order to 9 of 22 that really have none. Its competing phases and elements may have used any of our builds. Put on one zero, their energies agreed within 0.13 meV per atom in nine of ten, but about one magnetic run in fifty ended in another state."}, "notes": ["The moments are spins alone, and a site's is that within a sphere whose radius is about 0.4 of its atom's shortest bond. That holds only a third to three quarters of a 4d or 5d ion's spin.", "Without a U, the gap in r²SCAN+rVV10 of a compound with moments on an open d shell can be several times too narrow."], "caution": "Some of these results are doubtful; see the notes after them.", "values": {"magnetic_order": "ferromagnetic", "kind_of_order_is_decided_in_this_method": false, "net_moment_μB_per_formula_unit": 1.0, "magnetisation_T": 0.041, "site_moments_μB": {"Nb": 0.63}, "list_of_orders_from_another_structure_or_filling": [{"order": "parallel spins", "energy_meV_per_magnetic_atom": 0}, {"order": "spins opposed in none of the Nb–Nb pairs at 6.78 Å and half at 7.24 Å", "energy_meV_per_magnetic_atom": 0.1}, {"order": "spins opposed in none of the Nb–Nb pairs at 6.78 Å and all at 7.24 Å", "energy_meV_per_magnetic_atom": 0.2}, {"order": "spins opposed in half of the Nb–Nb pairs at 6.78 Å and none at 7.24 Å", "energy_meV_per_magnetic_atom": 0.9}, {"order": "spins opposed in all of the Nb–Nb pairs at 6.78 Å and none at 7.24 Å", "energy_meV_per_magnetic_atom": 2.3}]}, "structure": {"cell": {"a": 8.4, "b": 10.642, "c": 12.867, "beta": 95.97}, "sites": [["Cs", "4a", 0, 0, 0], ["In", "4e", 0, 0.2708, 0.25], ["Nb", "4e", 0, 0.6561, 0.25], ["Cl", "8f", 0.1486, 0.4882, 0.3464], ["Cl", "8f", 0.1717, 0.3358, 0.6133], ["Cl", "8f", 0.1814, 0.1924, 0.8435]], "relaxed_in": "r²SCAN+rVV10", "starting_structure": "a calculated one from the Alexandria database"}, "ground_state": {"method": "r²SCAN+rVV10", "program": "dft", "energy_above_hull_meV_per_atom": 119}, "notes_on_the_results": {"notes": ["By their coarse meshes of k-points, the list's energies can be several meV off.", "The runs in the list of orders had another structure, spin state or filling of the orbitals than the ground state, so their energies don't measure the coupling of its spins.", "The crystal's relaxation moved far from the starting structure.", "The crystal's relaxation began in space group P-31c with 18 atoms in the primitive cell, and didn't keep that symmetry.", "The magnetic order is undecided, since the lowest states are too close to rank with confidence. One of them has opposed spins and no net moment, and the values are for another.", "This is the lowest state found from 20 collinear starts. The list's distances and energies, per Nb, are from rougher runs with fewer k-points, on one structure close to the final one. With the two compared states relaxed and with the full k-points, the best other state (spins opposed in none of the pairs at 6.78 Å and all at 7.24 Å) lies 0.3 meV per Nb higher. In the rougher runs, an opposed order at +0.9 meV per Nb has a gap in r²SCAN+rVV10 that is 0.11 eV wider than parallel spins'. The list leaves out further states, from +2.4 up.", "The starting structure's symmetry leaves electrons in a partly filled degenerate level, so strains that split it were tried too, and led to this state.", "Parallel spins gain 213 meV per Nb on leaving the crystal's symmetry, under which the electrons share a degenerate level's orbitals equally. That comes from filling some of those orbitals rather than others, together with the distortion, and mostly from the filling if the atoms hardly move."]}}